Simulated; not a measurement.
{"series": "Si(CH3)2(N(C(CH3)(NCH(CH3)2))(CH(CH3)2))* → Si(CH3)(N(C(CH3)(NCH(CH3)2))(CH(CH3)2))* + CH3*, on the clean faces of conductors", "what_changes": "the face", "about": "These values are gathered from the members' own records, and the series may have further members that aren't given here. A pair of members is compared in the methods that have both. The methods disagree on it if two put it in opposite orders, each by more than any stated margin, and it's otherwise too close to tell if one is within that margin. Signs are counted likewise. A percentage is null where the mean size is within the margin. Agreement between methods doesn't show that they're right.", "quantities": [{"quantity": "the reaction's energy, in eV", "methods_and_checks": ["Plane-wave PAW DFT. rev-vdW-DF2 made the structures and vibrations, from starts that learned potentials proposed, and r²SCAN+rVV10, optB88-vdW and RPBE are single points on those structures. optB88-vdW is close kin to rev-vdW-DF2, so their agreement shows little, and RPBE has no dispersion, so it binds large fragments too weakly. A star marks what is adsorbed. Each fragment is alone in its cell on a clean face, where a film that grows is crowded and rough. Energies are electronic, with no zero-point energy unless they say so. Against 9 binding energies of H, O and small molecules on Ru, Rh and Ir, derived from measurements, the mean absolute error was 0.33 eV (29% of the mean size) in rev-vdW-DF2, 0.49 (43%) in r²SCAN+rVV10, 0.33 (29%) in optB88-vdW and 0.29 (25%) in RPBE. In rev-vdW-DF2, all of them were too strong. RPBE's error is mostly that of NH₃ and two alkanes, which it binds too weakly or not at all. In rev-vdW-DF2, 7 differences between them of over 0.2 eV (0.61 on average) were 25% off, and 100% had the right sign. So rev-vdW-DF2 missed our pass mark (0.2 eV and 25%, with differences under 50% off and 85% right in sign). Trends between faces are barely tested. No measured case had a halogen, a precursor or a large ligand, or was on Mo or a compound."], "members": [{"member": "Co(0001)", "rev-vdW-DF2": -0.27, "r²SCAN+rVV10": -0.16, "optB88-vdW": -0.13, "RPBE": -0.2}, {"member": "Cu(111)", "rev-vdW-DF2": 0.8, "r²SCAN+rVV10": 0.69, "optB88-vdW": 0.91, "RPBE": 0.82}], "agreement": {"margin": 0.05, "all methods but RPBE": {"on_each_member's_sign": {"agree": 2, "disagree": 0}, "on_each_pair's_order": {"agree": 1, "disagree": 0}}, "all methods": {"on_each_member's_sign": {"agree": 2, "disagree": 0}, "on_each_pair's_order": {"agree": 1, "disagree": 0}}, "r²SCAN+rVV10 against rev-vdW-DF2": {"on_each_member's_sign": {"agree": 2, "disagree": 0}, "on_each_pair's_order": {"agree": 1, "disagree": 0}, "mean_difference": 0.0, "mean_absolute_difference_as_percent_of_the_mean_size": 20.6, "mean_absolute_difference_in_changes_between_members_as_percent_of_their_mean_size": 20.6}, "optB88-vdW against rev-vdW-DF2": {"on_each_member's_sign": {"agree": 2, "disagree": 0}, "on_each_pair's_order": {"agree": 1, "disagree": 0}, "mean_difference": 0.125, "mean_absolute_difference_as_percent_of_the_mean_size": 23.4, "mean_absolute_difference_in_changes_between_members_as_percent_of_their_mean_size": 2.8}, "RPBE against rev-vdW-DF2": {"on_each_member's_sign": {"agree": 2, "disagree": 0}, "on_each_pair's_order": {"agree": 1, "disagree": 0}, "mean_difference": 0.045, "mean_absolute_difference_as_percent_of_the_mean_size": 8.4, "mean_absolute_difference_in_changes_between_members_as_percent_of_their_mean_size": 4.7}}}, {"quantity": "the barrier, as the rise from the reactants to the highest of them, the top and the products, in eV", "methods_and_checks": ["Plane-wave PAW DFT. rev-vdW-DF2 made the structures and vibrations, from starts that learned potentials proposed, and r²SCAN+rVV10, optB88-vdW and RPBE are single points on those structures. optB88-vdW is close kin to rev-vdW-DF2, so their agreement shows little, and RPBE has no dispersion, so it binds large fragments too weakly. A star marks what is adsorbed. Each fragment is alone in its cell on a clean face, where a film that grows is crowded and rough. Energies are electronic, with no zero-point energy unless they say so. Against 15 barriers of small molecules on Ru, Rh, Ir and NiAl, derived from measurements (three are those of functionals that match molecular beams, one of them RPBE), the mean absolute error was 0.41 eV (46% of the mean size) in rev-vdW-DF2, 0.50 (55%) in r²SCAN+rVV10, 0.35 (39%) in optB88-vdW and 0.16 (18%) in RPBE. On average rev-vdW-DF2 put the 7 from the gas 0.56 eV (77%) too low, the 5 splittings on the surface 0.29 eV (31%) too low and the 3 recombinations 0.28 eV (22%) too high. In rev-vdW-DF2, 29 differences between them of over 0.2 eV (0.87 on average) were 58% off, and 86% had the right sign. So rev-vdW-DF2 missed our pass mark (0.2 eV and 25%, with differences under 50% off and 85% right in sign). RPBE met it. Trends between faces are barely tested. No measured case had a halogen, a precursor or a large ligand, or was on Mo or a silicide."], "members": [{"member": "Co(0001)", "note": "The top changes the cell's moment by -2.8 μB in rev-vdW-DF2, but by +0.0 in r²SCAN+rVV10, so their magnetic states may differ.", "rev-vdW-DF2": 0.76, "r²SCAN+rVV10": 0.96, "optB88-vdW": 0.9, "RPBE": 1.36}, {"member": "Cu(111)", "r²SCAN+rVV10": 1.46, "optB88-vdW": 1.61, "RPBE": 1.86}]}]}